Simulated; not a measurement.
{"formula": "C4H6ClCuN10", "space_group": "P2/c", "property": "lattice thermal conductivity", "of": {"temperature_K": 300}, "method": {"name": "harmonic phonons by finite displacements in r²SCAN+rVV10", "program": "Our DFT code for the forces and phonopy 4.13 for the interpolation, with our own scripts for the force constants and sums", "known_error": "In our tests of r²SCAN, 11 of 136 crystals with a measured structure had an imaginary mode, and in 7 crystals whose lowest mode was at 20i to 73i cm⁻¹, VASP's lay within 9 cm⁻¹ of it."}, "notes": ["Wavevectors q are in the reciprocal axes of the conventional cell.", "The remaining notes are on the crystal's structure and ground state.", "r²SCAN+rVV10 puts Cu's and Ag's filled d levels too high, so such a compound's gap is typically 0.6 to 1.1 eV too narrow, and can close."], "caution": "Some of these results are doubtful; see the notes after them.", "values": {"conductivity_W_per_m_K": null}, "structure": {"cell": {"a": 8.542, "b": 6.125, "c": 9.855, "beta": 107.14}, "sites": [["Cu", "2e", 0, 0.2097, 0.25], ["C", "4g", 0.1748, 0.0786, 0.9652], ["C", "4g", 0.3228, 0.4006, 0.0996], ["N", "4g", 0.0538, 0.0735, 0.0281], ["N", "4g", 0.189, 0.0409, 0.3561], ["N", "4g", 0.2987, 0.2221, 0.9991], ["N", "4g", 0.3225, 0.0341, 0.825], ["N", "4g", 0.3883, 0.1927, 0.9106], ["H", "4g", 0.2132, 0.4974, 0.5712], ["H", "4g", 0.3411, 0.3338, 0.2055], ["H", "4g", 0.4288, 0.494, 0.094], ["Cl", "2e", 0, 0.5667, 0.25]], "relaxed_in": "r²SCAN+rVV10", "starting_structure": "a measured one from the Crystallography Open Database"}, "ground_state": {"method": "r²SCAN+rVV10", "program": "our DFT code", "energy_above_hull_meV_per_atom": 385, "magnetic_order": "none"}, "notes_on_the_results": {"notes": ["No conductivity was calculated, since the Boltzmann equation needs every phonon to be real.", "There are imaginary modes at 8 of the 8 wavevectors that were calculated. The lowest calculated mode is 39i cm⁻¹ at q = (0, 1/2, 0). It has 81% of its kinetic energy on Cu. Cu moves furthest. So the crystal would distort at 0 K, unless zero-point motion prevents it. Heat can make such a structure stable, which harmonic phonons can't show."]}, "run_times": {"this_property": ["Our DFT code, r²SCAN+rVV10 single point, 308 runs: from 23 s (44 atoms, 128 k-points) to 3.2 min (88 atoms, 64 k-points) on 16 vCPUs, summing to 5.1 h.", "Our DFT code, r²SCAN DFPT permittivity and Born charges with their ground state (44 atoms, 80 k-points, further k-points of its own for the field's response): 2.9 min on 16 vCPUs (Intel Xeon).", "phonopy, phonon spectrum and thermal properties from given force constants (44 atoms): 18 s on 4 vCPUs (AMD EPYC).", "phonopy, phonon density of states from given force constants (44 atoms): 6 s on 4 vCPUs (AMD EPYC).", "Together these used 82 vCPU-hours."]}}